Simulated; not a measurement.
{"formula": "Tl3BSe3", "space_group": "P2_1/m", "property": "point defect", "of": {"defect": "interstitial H"}, "method": {"name": "r²SCAN+rVV10 supercell at one k-point, searched from several starting structures in PBEsol, corrected for its size, and set against HSE06's band edges", "program": "VASP 6.6.1, with our DFT code for the band edges and the permittivity, and pydefect 0.10.1 for the correction", "known_error": "Hydrogen's levels were 0.07 eV from measured ones on average in eight semiconductors; formation energies were 0.5 eV off for Schottky and Frenkel pairs, nearly all in halides, and a like calculation of neutral oxygen vacancies was 0.8 eV off."}, "notes": ["Charges from +1 to −1 were calculated, in a supercell of 56 atoms whose images lie 12.2 Å apart. There, at one mean-value k-point, away from Γ, VASP relaxed 13 defect structures with PBEsol, and then, with r²SCAN+rVV10, the best at each charge that the defect held. A relaxation stops, often at its first step in the second functional, once it is predicted to gain under 4 meV more in the first or 8 meV in the second, and that gain is counted. One that runs out of steps may have up to 50 meV left. The size correction (after Kumagai and Oba) uses a static permittivity of 22 to 32 by axis.", "H₂ is taken as no richer than at 1000 K and 1 bar, and all else is at 0 K.", "Only its likeliest places were calculated, so a lower one may have been missed. Only the nearest neighbours are listed, so longer bonds may be left out.", "The remaining notes are on the crystal's structure and ground state.", "Without spin–orbit coupling, a narrow gap in r²SCAN+rVV10 of a compound of Sb, Te, Hg or Tl can be too wide as well as too narrow.", "With spin–orbit coupling a gap in r²SCAN+rVV10 is usually too narrow, so it needn't be nearer the real one than the gap without."], "values": {"host_band_gap_eV": 1.23, "stable_charges": [1, -1], "transition_levels": [{"charges": "+1/-1", "above_valence_band_eV": 0.34, "below_conduction_band_eV": 0.89}], "formation_energy_with_fermi_level_at_valence_band_top_eV": {"+1": 0.76, "-1": 1.45}, "formation_energy_with_fermi_level_in_mid_gap_eV": 0.83, "growth_for_these_energies": {"favours_the_defect": "most", "chemical_potentials_from_elements_at_0_K_eV": {"H": -0.71}, "in_equilibrium_with": ["H₂ gas at 1000 K and 1 bar"]}}, "structure": {"cell": {"a": 5.546, "b": 10.098, "c": 6.832, "beta": 97.01}, "sites": [["Tl", "2e", 0.1921, 0.25, 0.0201], ["Tl", "4f", 0.2679, 0.5571, 0.6672], ["B", "2e", 0.6071, 0.25, 0.7389], ["Se", "2e", 0.3106, 0.25, 0.5519], ["Se", "4f", 0.2456, 0.5822, 0.1669]], "relaxed_in": "r²SCAN+rVV10", "starting_structure": "a measured one from the Crystallography Open Database"}, "ground_state": {"method": "r²SCAN+rVV10", "program": "our DFT code", "energy_above_hull_meV_per_atom": 0, "magnetic_order": "none"}, "notes_on_the_results": {"notes": ["Aligned by the mean electrostatic potential, HSE06's valence-band top lies 0.10 eV below r²SCAN+rVV10's, and its conduction-band bottom 0.09 eV above r²SCAN+rVV10's, whose gap is 1.05 eV with the supercell's settings. These values leave out spin–orbit coupling, which narrows the ground state's gap by 0.14 eV. Unless it is said below, a deep level stays put while those edges move, so its depth changes by that edge's shift.", "The level (+1/−1) takes more than one electron at once (negative U), and there the charge 0 lies 0.34 eV higher by a hydrogen-like estimate.", "At a charge of +1, it has 1 Se at 1.50 Å. At a charge of −1, it has 1 B at 1.21 Å."]}, "run_times": {"this_property": ["Our DFT code, r²SCAN single point (14 atoms, 24 k-points): 13 s on 4 vCPUs (AMD EPYC).", "Our DFT code, r²SCAN single point (14 atoms, 108 k-points): 11 s on 16 vCPUs (AMD EPYC).", "Our DFT code, r²SCAN single point with band energies, 3 runs (14 atoms, 24 k-points): from 10 s (bands at 57 k-points) to 13 s (bands at 78 k-points) on 16 vCPUs (AMD EPYC), summing to 33 s.", "Our DFT code, HSE06 single point with band energies (14 atoms, 40 k-points, bands at 5 k-points): 4.2 min on 16 vCPUs (AMD EPYC).", "Our DFT code, r²SCAN single point with band energies (14 atoms, 72 k-points, bands at 4 k-points): 17 s on 4 vCPUs (AMD EPYC).", "Our DFT code, r²SCAN DFPT Γ-point phonons, permittivity and Born charges with their ground state (14 atoms, 60 k-points, further k-points of its own for the field's response): 2.7 min on 16 vCPUs (AMD EPYC).", "pydefect, finite-size charge corrections, 16 runs: 2 to 3 s each on 4 vCPUs, summing to 39 s.", "Its runs, timed or not, include those on the perfect crystal, and any on an element, but not those behind its hull of competing phases."]}}